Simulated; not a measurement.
{"formula": "Li3CmTe3", "space_group": "R-3", "property": "relaxed structure and formation energy", "method": {"name": "r²SCAN+rVV10", "program": "dft", "known_error": "On compounds of Pa to Cm in our tests, with or without rVV10, it missed over 50 measured formation enthalpies by 0.07 to 0.08 eV per atom and 147 volumes by 2.2% on average."}, "notes": ["DFT took every step of the relaxation. No distortion of lower symmetry was looked for, except any that an order of spins or orbitals brings, so the crystal may be unstable against one.", "The values with spin–orbit coupling rest on a further run, with no atom moved and the spins started along c. All the others leave it out. With Pa to Cm we haven't tested the coupling's effect on the formation energy against measurement, and it can differ much between functionals and between programs.", "The hull is built from a list of measured and predicted phases of these elements, in the same method. Most of those were relaxed by a learned potential and then loosely by DFT, which in a few left the potential's cell as it was.", "In our tests the cohesive energies of Th to Cm missed by up to 1 eV per atom.", "The density takes Cm's mass number as 247.", "Our list of phases has no other structure of this formula, so none was compared.", "Nearly all the compounds of Cm from which the hull is built are copies of like elements' compounds, so a missing competing phase is likelier than usual.", "Curium has no stable isotope, so this crystal is radioactive.", "The gap in r²SCAN+rVV10 is typically 20 to 30% too narrow, by our tests.", "With spin–orbit coupling a gap in r²SCAN+rVV10 is usually too narrow, so it needn't be nearer the real one than the gap without.", "r²SCAN+rVV10 can choose the wrong magnetic order, or give one to a crystal that really has none."], "structure": {"cell": {"a": 7.888, "c": 21.867}, "sites": [["Li", "18f", 0.0058, 0.317, 0.1223], ["Cm", "6c", 0, 0, 0.3341], ["Te", "18f", 0.0032, 0.3527, 0.9177]], "relaxed_in": "r²SCAN+rVV10", "before_relaxation": {"source": "a guess, made by putting other elements into another crystal's structure, with its cell estimated from like compounds, by learned potentials and a fit to DFT's volumes", "space_group": "R-3", "cell": {"a": 7.953, "c": 21.96}, "sites": [["Li", "18f", 0.0058, 0.3182, 0.1217], ["Cm", "6c", 0, 0, 0.3341], ["Te", "18f", 0.003, 0.3528, 0.9167]]}}, "values": {"formation_energy_eV_per_atom": -1.299, "energy_above_hull_meV_per_atom": 25, "cohesive_energy_eV_per_atom": 3.66, "band_gap_eV": 2.09, "gap_is_direct": false, "least_direct_gap_eV": 2.17, "density_g_per_cm3": 5.5, "volume_Å3_per_atom": 28.05, "magnetic_order": "antiferromagnetic", "kind_of_order_is_decided_in_this_method": true, "net_moment_μB_per_formula_unit": 0.0, "formation_energy_with_spin_orbit_eV_per_atom": -1.283, "band_gap_with_spin_orbit_eV": 1.59, "dimensions_of_bonding": 3, "is_polar": false, "nearest_neighbours_Å": {"Li–Te": 2.76, "Cm–Te": 3.12}, "neighbours": {"Li": "4 Te at 2.76 to 2.82 Å [LiTe₄ tetrahedron, angles 104 to 119°]", "Cm": "6 Te (3 at 3.12 and 3 at 3.14 Å) [CmTe₆ octahedron, angles 87 to 93°]", "Te": "4 Li at 2.76 to 2.82 Å and 2 Cm at 3.12 and 3.14 Å"}, "shortest_distances_of_other_pairs_Å": {"Li–Li": 3.22, "Li–Cm": 3.77}, "lowest_mixture_of_other_formulas": [{"formula": "LiCmTe2", "space_group": "R-3m", "share_of_atoms": 0.571, "formation_energy_eV_per_atom": -1.433, "structure_is_by_analogy": true}, {"formula": "Li2Te", "space_group": "Fm-3m", "share_of_atoms": 0.429, "formation_energy_eV_per_atom": -1.178, "structure_is_from": "the Materials Project"}], "energy_above_that_mixture_meV_per_atom": 25}, "notes_on_the_results": {"notes": ["Through its 4 Te, Li shares edges with 3 Li and 2 Cm, and corners with 6 Li (Li–Te–Li 101 to 117°) and 4 Cm. Through its 6 Te, Cm shares edges with 6 Li and 3 Cm, and corners with 12 Li.", "The formation energy is relative to bcc Li, antiferromagnetic distorted double hcp Cm and trigonal Te.", "The relaxed crystal is itself among the listed phases, one built by analogy with a form of Li₃NdTe₃.", "The band gap is indirect, from Γ to the zone-boundary point k = (0, 0.5, 1). The least direct gap lies at Γ. Here k is in the reciprocal axes of the conventional cell."]}, "run_times": {"relaxation_and_ground_state": ["r²SCAN+rVV10 single point, 4 runs (14 atoms, spin-polarised): from 48 s to 94 s (both of those: 3×3×3 k-mesh, light settings) on 4 vCPUs (Intel Xeon), summing to 4.4 min.", "r²SCAN+rVV10 single point, 8 runs (spin-polarised): from 24 s to 87 s (both of those: 28 atoms, 16 k-points, light settings) on 16 vCPUs (Intel Xeon), summing to 5.9 min.", "r²SCAN+rVV10 relaxation (14 atoms, 3×3×3 k-mesh, spin-polarised, 6 steps): 1.7 min on 16 vCPUs (Intel Xeon).", "r²SCAN+rVV10 single point with band energies, 3 runs (14 atoms, spin-polarised): from 46 s (16 k-points, bands at 10 k-points) to 88 s (100 k-points, bands at 53 k-points) on 16 vCPUs (Intel Xeon), summing to 3.5 min.", "r²SCAN+rVV10+SOC single point with band energies, 2 runs (14 atoms, 16 k-points): 2.2 min (bands at 10 k-points) and 11 min (with a search for the band edges over many further k-points) on 16 vCPUs (Intel Xeon).", "Together these used 6.8 vCPU-hours."]}}